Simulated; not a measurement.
{"series": "added I, on bare InP(110)", "what_changes": "the coverage", "about": "These values are gathered from the members' own records, and the series may have further members that aren't given here. A pair of members is compared in the methods that have both. The methods disagree on it if two put it in opposite orders, each by more than any stated margin, and it's otherwise too close to tell if one is within that margin. Signs are counted likewise. A percentage is null where the mean size is within the margin. Agreement between methods doesn't show that they're right.", "quantities": [{"quantity": "the mean energy of 1/2 I₂(g) → I(surface), in eV", "methods_and_checks": ["r²SCAN+rVV10, on the lowest structures that a search on learned potentials and DFT's relaxations found. A mean or a change counts from the starting surface. RPBE, rev-vdW-DF2 and HSE06 are single points on the r²SCAN+rVV10 structures and lattice, and of those only rev-vdW-DF2 has dispersion. The cell keeps the untreated lattice, so a modified layer can be strained. Energies have no zero-point, thermal or spin–orbit terms, and none is a barrier. Against measurements, r²SCAN+rVV10 overbound atoms on metals by a mean 12% of their bonds (28% for halogens), where RPBE erred by 5%, and its shifts of levels were off by 38%. Both missed our marks. No binding energy was checked on a semiconductor."], "members": [{"member": "1.4 per nm², or 1/3 for each (1×1) cell of the unreconstructed face", "note": "The added atoms lie on the surface, and break none of its back bonds.", "r²SCAN+rVV10": -1.19, "RPBE": -0.71, "rev-vdW-DF2": -1.09, "HSE06": -0.93}, {"member": "2.7 per nm², or 2/3 for each (1×1) cell of the unreconstructed face", "note": "Back bonds broken in the cell: 4. Added atoms that lie beneath a neighbour: 0. Atoms other than H, N, O, S and halogens that lie over 1.2 Å from the starting places that they best match: 1 In (up to 3.5 Å; 1 lifted by over 1.5 Å, and at most 1.8) and 1 P (up to 3.2 Å). New bonds among the surface's own atoms: 2 P–P and 1 In–P.", "r²SCAN+rVV10": -1.45, "RPBE": -0.92, "rev-vdW-DF2": -1.32, "HSE06": -1.17}, {"member": "4.1 per nm², or 1 for each (1×1) cell of the unreconstructed face", "note": "Back bonds broken in the cell: 3. Added atoms that lie beneath a neighbour: 0. Atoms other than H, N, O, S and halogens that lie over 1.2 Å from the starting places that they best match: 3 In (up to 1.9 Å) and 3 P (up to 4.3 Å). New bonds among the surface's own atoms: 3 P–P.", "r²SCAN+rVV10": -1.5, "RPBE": -0.9, "rev-vdW-DF2": -1.34, "HSE06": -1.19}, {"member": "5.4 per nm², or 4/3 for each (1×1) cell of the unreconstructed face", "note": "Back bonds broken in the cell: 10. Added atoms that lie beneath a neighbour: 0. Atoms other than H, N, O, S and halogens that lie over 1.2 Å from the starting places that they best match: 3 In (up to 4.0 Å; 1 lifted by over 1.5 Å, and at most 2.3) and 3 P (up to 6.2 Å). New bonds among the surface's own atoms: 3 In–P, 5 P–P and 1 In–In.", "r²SCAN+rVV10": -1.45, "RPBE": -0.87, "rev-vdW-DF2": -1.3, "HSE06": -1.16}, {"member": "8.2 per nm², or 2 for each (1×1) cell of the unreconstructed face", "note": "Back bonds broken in the cell: 14. Added atoms that lie beneath a neighbour: 2. Atoms other than H, N, O, S and halogens that lie over 1.2 Å from the starting places that they best match: 2 In (up to 7.6 Å; 2 lifted by over 1.5 Å, and at most 4.4) and 4 P (up to 7.0 Å; 4 lifted by over 1.5 Å, and at most 4.3). New bonds among the surface's own atoms: 3 In–P and 5 P–P.", "r²SCAN+rVV10": -1.24, "RPBE": -0.78, "rev-vdW-DF2": -1.12, "HSE06": -0.99}, {"member": "10.9 per nm², or 8/3 for each (1×1) cell of the unreconstructed face", "note": "Back bonds broken in the cell: 12. Added atoms that lie beneath a neighbour: 2. Atoms other than H, N, O, S and halogens that lie over 1.2 Å from the starting places that they best match: 2 In (up to 7.6 Å; 2 lifted by over 1.5 Å, and at most 4.6) and 4 P (up to 6.1 Å; 4 lifted by over 1.5 Å, and at most 3.6). New bonds among the surface's own atoms: 3 P–P and 1 In–P.", "r²SCAN+rVV10": -1.06, "RPBE": -0.56, "rev-vdW-DF2": -0.97, "HSE06": -0.79}, {"member": "12.2 per nm², or 3 for each (1×1) cell of the unreconstructed face", "note": "Back bonds broken in the cell: 18. Added atoms that lie beneath a neighbour: 4. Atoms other than H, N, O, S and halogens that lie over 1.2 Å from the starting places that they best match: 9 In (up to 8.1 Å; 6 lifted by over 1.5 Å, and at most 7.2) and 9 P (up to 5.1 Å; 3 lifted by over 1.5 Å, and at most 4.0). With so many moved, another matching of the atoms could give far fewer broken and new bonds. New bonds among the surface's own atoms: 9 P–P and 2 In–P.", "r²SCAN+rVV10": -1.07, "RPBE": -0.59, "rev-vdW-DF2": -0.97, "HSE06": -0.8}], "agreement": {"margin": 0.03, "all methods": {"on_each_member's_sign": {"agree": 7, "disagree": 0}, "on_each_pair's_order": {"agree": 16, "disagree": 0, "too_close_to_tell": 5}}, "RPBE against r²SCAN+rVV10": {"on_each_member's_sign": {"agree": 7, "disagree": 0}, "on_each_pair's_order": {"agree": 17, "disagree": 0, "too_close_to_tell": 4}, "mean_difference": 0.519, "mean_absolute_difference_as_percent_of_the_mean_size": 40.5, "mean_absolute_difference_in_changes_between_members_as_percent_of_their_mean_size": 28.6}, "rev-vdW-DF2 against r²SCAN+rVV10": {"on_each_member's_sign": {"agree": 7, "disagree": 0}, "on_each_pair's_order": {"agree": 17, "disagree": 0, "too_close_to_tell": 4}, "mean_difference": 0.121, "mean_absolute_difference_as_percent_of_the_mean_size": 9.5, "mean_absolute_difference_in_changes_between_members_as_percent_of_their_mean_size": 14.5}, "HSE06 against r²SCAN+rVV10": {"on_each_member's_sign": {"agree": 7, "disagree": 0}, "on_each_pair's_order": {"agree": 17, "disagree": 0, "too_close_to_tell": 4}, "mean_difference": 0.276, "mean_absolute_difference_as_percent_of_the_mean_size": 21.5, "mean_absolute_difference_in_changes_between_members_as_percent_of_their_mean_size": 10.7}}}, {"quantity": "the rise of the vacuum level over the slab's inside, in eV", "methods_and_checks": [{"for": ["1.4 per nm², or 1/3 for each (1×1) cell of the unreconstructed face"], "about": "r²SCAN+rVV10, on the lowest structures that a search on learned potentials and DFT's relaxations found. A mean or a change counts from the starting surface. RPBE, rev-vdW-DF2 and HSE06 are single points on the r²SCAN+rVV10 structures and lattice, and of those only rev-vdW-DF2 has dispersion. The cell keeps the untreated lattice, so a modified layer can be strained. Energies have no zero-point, thermal or spin–orbit terms, and none is a barrier. Against measurements, r²SCAN+rVV10 overbound atoms on metals by a mean 12% of their bonds (28% for halogens), where RPBE erred by 5%, and its shifts of levels were off by 38%. Both missed our marks. No binding energy was checked on a semiconductor."}, {"for": ["2.7 per nm², or 2/3 for each (1×1) cell of the unreconstructed face", "4.1 per nm², or 1 for each (1×1) cell of the unreconstructed face", "5.4 per nm², or 4/3 for each (1×1) cell of the unreconstructed face", "8.2 per nm², or 2 for each (1×1) cell of the unreconstructed face", "10.9 per nm², or 8/3 for each (1×1) cell of the unreconstructed face", "12.2 per nm², or 3 for each (1×1) cell of the unreconstructed face"], "about": "r²SCAN+rVV10, on the lowest structures that a search on learned potentials and DFT's relaxations found. A mean or a change counts from the starting surface. RPBE, rev-vdW-DF2 and HSE06 are single points on the r²SCAN+rVV10 structures and lattice, and of those only rev-vdW-DF2 has dispersion. The cell keeps the untreated lattice, so a modified layer can be strained. Energies have no zero-point, thermal or spin–orbit terms, and none is a barrier. Against measurements, r²SCAN+rVV10 overbound atoms on metals by a mean 12% of their bonds (28% for halogens), where RPBE erred by 5%, and its shifts of levels were off by 38%. Both missed our marks. No binding energy was checked on a semiconductor. A rebuilt layer's shift of levels depends on the structure that its search ended in, which all the methods share. In 76 such layers a second search moved it by a mean 22% (0.24 eV) in r²SCAN+rVV10, and by up to 2 eV, with a change of sign. It moved 78 plain overlayers' shifts by a mean 4%, and seven of those by 0.05 to 0.5 eV."}], "members": [{"member": "1.4 per nm², or 1/3 for each (1×1) cell of the unreconstructed face", "r²SCAN+rVV10": 0.31, "RPBE": 0.32, "rev-vdW-DF2": 0.3, "HSE06": 0.35}, {"member": "2.7 per nm², or 2/3 for each (1×1) cell of the unreconstructed face", "r²SCAN+rVV10": 0.7, "RPBE": 0.69, "rev-vdW-DF2": 0.65, "HSE06": 0.76}, {"member": "4.1 per nm², or 1 for each (1×1) cell of the unreconstructed face", "r²SCAN+rVV10": 0.87, "RPBE": 0.85, "rev-vdW-DF2": 0.81, "HSE06": 0.93}, {"member": "5.4 per nm², or 4/3 for each (1×1) cell of the unreconstructed face", "r²SCAN+rVV10": 1.07, "RPBE": 1.05, "rev-vdW-DF2": 1.0, "HSE06": 1.16}, {"member": "8.2 per nm², or 2 for each (1×1) cell of the unreconstructed face", "r²SCAN+rVV10": 0.72, "RPBE": 0.74, "rev-vdW-DF2": 0.69, "HSE06": 0.8}, {"member": "10.9 per nm², or 8/3 for each (1×1) cell of the unreconstructed face", "RPBE": 0.53, "rev-vdW-DF2": 0.51, "HSE06": 0.62}, {"member": "12.2 per nm², or 3 for each (1×1) cell of the unreconstructed face", "r²SCAN+rVV10": 2.19, "RPBE": 2.08, "rev-vdW-DF2": 1.96, "HSE06": 2.39}]}, {"quantity": "the energy to take off InI(g), in eV", "methods_and_checks": ["r²SCAN+rVV10. Each value is one local removal from the lowest structure that a search found, with ligands from within 5 Å. What stays behind was only relaxed, so a value is an upper bound, and can jump by several eV between members with the atom that was within reach and how well its hole heals. All the methods share those structures, so their agreement doesn't make such a jump a trend in etching. None has been checked against a measurement. RPBE, rev-vdW-DF2 and HSE06 are single points on the r²SCAN+rVV10 structures and lattice, and of those only rev-vdW-DF2 has dispersion. The cell keeps the untreated lattice, so a modified layer can be strained. Energies have no zero-point, thermal or spin–orbit terms, and none is a barrier."], "members": [{"member": "1.4 per nm², or 1/3 for each (1×1) cell of the unreconstructed face", "note": "Bonds cut: 4 In–P and 1 P–I. It had none of its 1 ligand, and took 1 from other atoms.", "r²SCAN+rVV10": 2.66, "RPBE": 1.27, "rev-vdW-DF2": 1.99, "HSE06": 2.16}, {"member": "2.7 per nm², or 2/3 for each (1×1) cell of the unreconstructed face", "note": "Bonds cut: 2 In–P and 1 In–I. It had 1 of its 1 ligand already.", "r²SCAN+rVV10": 2.72, "RPBE": 1.43, "rev-vdW-DF2": 2.15, "HSE06": 2.28}, {"member": "4.1 per nm², or 1 for each (1×1) cell of the unreconstructed face", "note": "Bonds cut: 3 In–P. It had 1 of its 1 ligand already. With the rest in its lowest known form it would be 2.82 eV in r²SCAN+rVV10.", "r²SCAN+rVV10": 3.3, "RPBE": 1.59, "rev-vdW-DF2": 2.52, "HSE06": 2.89}, {"member": "5.4 per nm², or 4/3 for each (1×1) cell of the unreconstructed face", "note": "Bonds cut: 1 In–In, 1 In–P and 1 In–I. It had 1 of its 1 ligand already.", "r²SCAN+rVV10": 1.98, "RPBE": 0.65, "rev-vdW-DF2": 1.45, "HSE06": 1.44}, {"member": "8.2 per nm², or 2 for each (1×1) cell of the unreconstructed face", "note": "Bonds cut: 2 In–P, 2 In–I and 1 P–I. It had 1 of its 1 ligand, but by the net change it left 1 of those behind, and took 1 from other atoms.", "r²SCAN+rVV10": 2.22, "RPBE": 1.17, "rev-vdW-DF2": 1.62, "HSE06": 1.8}, {"member": "10.9 per nm², or 8/3 for each (1×1) cell of the unreconstructed face", "note": "Bonds cut: 2 In–P and 2 In–I. It had 1 of its 1 ligand already. With the rest in its lowest known form it would be 1.49 eV in r²SCAN+rVV10.", "RPBE": 0.74, "rev-vdW-DF2": 2.07, "HSE06": 1.97}, {"member": "12.2 per nm², or 3 for each (1×1) cell of the unreconstructed face", "note": "Bonds cut: 1 In–P and 2 In–I. It had 1 of its 1 ligand already.", "r²SCAN+rVV10": 2.2, "RPBE": 1.22, "rev-vdW-DF2": 1.69, "HSE06": 1.8}]}, {"quantity": "the energy to take off InI₃(g), in eV", "methods_and_checks": ["r²SCAN+rVV10. Each value is one local removal from the lowest structure that a search found, with ligands from within 5 Å. What stays behind was only relaxed, so a value is an upper bound, and can jump by several eV between members with the atom that was within reach and how well its hole heals. All the methods share those structures, so their agreement doesn't make such a jump a trend in etching. None has been checked against a measurement. RPBE, rev-vdW-DF2 and HSE06 are single points on the r²SCAN+rVV10 structures and lattice, and of those only rev-vdW-DF2 has dispersion. The cell keeps the untreated lattice, so a modified layer can be strained. Energies have no zero-point, thermal or spin–orbit terms, and none is a barrier."], "members": [{"member": "2.7 per nm², or 2/3 for each (1×1) cell of the unreconstructed face", "note": "Bonds cut: 2 In–P and 3 In–I. It had 2 of its 3 ligands, and took 1 from other atoms. With the rest in its lowest known form it would be 3.84 eV in r²SCAN+rVV10.", "r²SCAN+rVV10": 5.12, "RPBE": 2.74, "rev-vdW-DF2": 4.5, "HSE06": 4.13}, {"member": "4.1 per nm², or 1 for each (1×1) cell of the unreconstructed face", "note": "Bonds cut: 2 In–I and 3 In–P. It had 1 of its 3 ligands, and took 2 from other atoms. With the rest in its lowest known form it would be 3.67 eV in r²SCAN+rVV10.", "r²SCAN+rVV10": 3.83, "RPBE": 1.84, "rev-vdW-DF2": 3.29, "HSE06": 2.92}, {"member": "5.4 per nm², or 4/3 for each (1×1) cell of the unreconstructed face", "note": "Bonds cut: 3 In–P and 2 In–I. It had 1 of its 3 ligands, and took 2 from other atoms. With the rest in its lowest known form it would be 3.24 eV in r²SCAN+rVV10.", "r²SCAN+rVV10": 3.55, "RPBE": 1.48, "rev-vdW-DF2": 2.96, "HSE06": 2.61}, {"member": "8.2 per nm², or 2 for each (1×1) cell of the unreconstructed face", "note": "Bonds cut: 1 In–I. It had 3 of its 3 ligands already. With the rest in its lowest known form it would be 0.94 eV in r²SCAN+rVV10.", "r²SCAN+rVV10": 1.09, "RPBE": -0.21, "rev-vdW-DF2": 0.96, "HSE06": 0.29}, {"member": "10.9 per nm², or 8/3 for each (1×1) cell of the unreconstructed face", "note": "Bonds cut: 1 In–I. It had 3 of its 3 ligands already.", "RPBE": -0.44, "rev-vdW-DF2": 1.17, "HSE06": 0.29}, {"member": "12.2 per nm², or 3 for each (1×1) cell of the unreconstructed face", "note": "Bonds cut: 1 In–P and 2 In–I. It had 3 of its 3 ligands, but by the net change it left 1 of those behind, and took 1 from other atoms.", "r²SCAN+rVV10": 1.61, "RPBE": -0.06, "rev-vdW-DF2": 1.41, "HSE06": 0.67}]}, {"quantity": "the energy to take off PI₃(g), in eV", "methods_and_checks": ["r²SCAN+rVV10. Each value is one local removal from the lowest structure that a search found, with ligands from within 5 Å. What stays behind was only relaxed, so a value is an upper bound, and can jump by several eV between members with the atom that was within reach and how well its hole heals. All the methods share those structures, so their agreement doesn't make such a jump a trend in etching. None has been checked against a measurement. RPBE, rev-vdW-DF2 and HSE06 are single points on the r²SCAN+rVV10 structures and lattice, and of those only rev-vdW-DF2 has dispersion. The cell keeps the untreated lattice, so a modified layer can be strained. Energies have no zero-point, thermal or spin–orbit terms, and none is a barrier."], "members": [{"member": "2.7 per nm², or 2/3 for each (1×1) cell of the unreconstructed face", "note": "Bonds cut: 2 P–P, 1 In–P and 4 In–I. It had none of its 3 ligands, and took 3 from other atoms.", "r²SCAN+rVV10": 4.93, "RPBE": 3.02, "rev-vdW-DF2": 4.18, "HSE06": 4.14}, {"member": "4.1 per nm², or 1 for each (1×1) cell of the unreconstructed face", "note": "Bonds cut: 4 In–P and 3 In–I. It had none of its 3 ligands, and took 3 from other atoms. With the rest in its lowest known form it would be 5.23 eV in r²SCAN+rVV10.", "r²SCAN+rVV10": 6.89, "RPBE": 3.63, "rev-vdW-DF2": 5.55, "HSE06": 5.65}, {"member": "5.4 per nm², or 4/3 for each (1×1) cell of the unreconstructed face", "note": "Bonds cut: 4 In–P and 3 In–I. It had none of its 3 ligands, and took 3 from other atoms. With the rest in its lowest known form it would be 4.17 eV in r²SCAN+rVV10.", "r²SCAN+rVV10": 5.14, "RPBE": 2.65, "rev-vdW-DF2": 3.8, "HSE06": 4.33}, {"member": "8.2 per nm², or 2 for each (1×1) cell of the unreconstructed face", "note": "Bonds cut: 2 P–P and 2 In–I. It had 1 of its 3 ligands, and took 2 from other atoms. With the rest in its lowest known form it would be 3.15 eV in r²SCAN+rVV10.", "r²SCAN+rVV10": 4.08, "RPBE": 2.15, "rev-vdW-DF2": 3.34, "HSE06": 3.31}, {"member": "10.9 per nm², or 8/3 for each (1×1) cell of the unreconstructed face", "note": "Bonds cut: 1 P–P, 1 In–I and 1 P–I. It had 2 of its 3 ligands, and took 1 from other atoms.", "RPBE": -0.23, "rev-vdW-DF2": 1.44, "HSE06": 0.68}, {"member": "12.2 per nm², or 3 for each (1×1) cell of the unreconstructed face", "note": "Bonds cut: 2 P–P, 1 In–P and 4 In–I. It had none of its 3 ligands, and took 3 from other atoms.", "r²SCAN+rVV10": 2.62, "RPBE": 0.73, "rev-vdW-DF2": 1.83, "HSE06": 1.73}]}]}